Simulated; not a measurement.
{"molecule": "Zr(NHMe)(NMe2)3", "what": "How tris(dimethylamido)(methylamido)zirconium ionises, takes up an electron and breaks into ions, in the gas", "formula": "C7H22N4Zr", "ligands": {"NHMe": "methylamido", "NMe2": "dimethylamido"}, "about": "Each species is calculated as one molecule in vacuum, in its lowest form found. Molecules are chosen to fill series, and some have never been made.", "series": ["The ions of M(NHMe)(NMe2)3, in the gas", "The ions of Zr(NMe2)3X, in the gas", "The ions of Zr(NHMe)X3, in the gas", "The ions of Zr(NHMe)₄₋ₙ(NMe2)ₙ, in the gas", "Ions by the loss of NHMe from M(NHMe)(NMe2)3, in the gas", "Ions by the loss of X from Zr(NMe2)3X, in the gas", "Ions by the loss of NHMe from Zr(NHMe)X3, in the gas", "Ions by the loss of NMe2 from M(NHMe)(NMe2)3, in the gas", "Ions by the loss of NMe2 from Zr(NMe2)3X, in the gas", "Ions by the loss of X from Zr(NHMe)X3, in the gas"], "method": {"program": "PySCF 2.15.1, with density fitting. Our own code converges most of its orbitals, by direct minimisation, moves the atoms, and does some of its sums in a faster order.", "structures": "Relaxed in ωB97X-D3(BJ) and def2-TZVP (def2-SVP on C and H past 12 atoms), with core potentials beyond Kr, and with diffuse s and p functions for an anion. Differences of its forces gave the harmonic vibrations. Hirshfeld's charges and spins rest on spherical, spin-restricted Hartree–Fock atoms in their ground configurations, with fractional fillings.", "search": "A neutral's shapes, conformers and spins were searched with the learned potential OrbMol-v2, and then with DFT. Each ion was relaxed in its likely spins, first in def2-SVP, from the neutral's structure, from forms that the potential proposed and, with up to 8 atoms, from stretched and bent ones. NMe2⁺ also started with a hydrogen moved on to the radical's N, O or S. An ion is given in the lowest form that any start reached, even if its bonds changed. Other isomers weren't searched for, and may lie lower.", "energies": "Differences of single points on those structures, with all electrons and scalar relativity (X2C), in x2c-TZVPPall with diffuse s, p and d functions (on H, x2c-TZVPall with a diffuse s). Each electronic state is the lowest found in ωB97X-D3(BJ), and the other methods start from it. Open shells are unrestricted, and so is a singlet where that was found to lower it. The main method is ωB97M-V, whose VV10 term is added after convergence, and B2GP-PLYP is a double hybrid. Each species has the spin that is lowest in ωB97M-V, unless all three other functionals put another lower. PBE0, and r²SCAN more so, tend to spread a hole or an extra electron too widely, which makes such ions too stable. An anion counts only if it holds its electron, in ωB97M-V and at its own structure, since the energy of one that doesn't depends on the basis.", "shared_terms": "Every method's value includes the same spin–orbit shift, from two-component X2C with Boettger's screening, in a split-valence basis, with 30% exact and 70% non-collinear Slater exchange, whose spin part is scaled where a transition metal's spin would otherwise change. In tests that scaling itself lowered a state by up to 0.14 eV (2% of an ionisation energy), and which states had it isn't recorded. The shift can also miss much of a degenerate level's lowering, which matters most in small radicals of heavy metals. Adiabatic values and thresholds are for 0 K, with the same unscaled zero-point energies. Vertical ones have none. An affinity is positive where the anion lies below the neutral.", "neutrals_whose_search_was_refined_in_PBE0-D3(BJ)_in_dft": ["Zr(NHMe)(NMe2)3", "Zr(NMe2)3", "NHMe", "NMe2"]}, "checks_against_measurements": ["On 24 measured vertical ionisation energies of transition metals' compounds (d⁰ and d¹⁰ halides and oxides, metallocenes and two carbonyls), ωB97M-V is off by a mean of 0.22 eV (2.3%), which passes the limit of 5% that was set beforehand, as do its trends. It had no case like this one, so this counts as unchecked.", "On 23 measured adiabatic ionisation energies of transition metals' compounds (small oxides, carbonyls, Cp compounds and three monofluorides), ωB97M-V is off by a mean of 0.22 eV (2.9%), which passes the limit of 5% that was set beforehand, as do its trends. It had no case like this one, so this counts as unchecked.", "On 36 measured adiabatic electron affinities of transition metals' compounds (mostly oxides and carbonyls, with only two halides), ωB97M-V is off by a mean of 0.20 eV (9.8%), which passes the limit of 12% that was set beforehand, as do its trends. It had no case like this one, so this counts as unchecked.", "On 14 measured vertical detachment energies (two thirds of them of metal halides' closed-shell anions), ωB97M-V is off by a mean of 0.13 eV (2.7%), but that is too few to judge. It gave no value for 1 more. Its mean signed error is -2.0%, and its largest is 0.22 eV. Its differences between related molecules are 17% off, and 5 of the 5 that are clearly not zero have the right sign. The other methods' mean errors are PBE0-D3(BJ) 11.1% on 14, r²SCAN-D4 15.0% on 14, B2GP-PLYP-D3(BJ) 5.4% on 14, CCSD(T) 1.2% on 14.", "On 16 measured thresholds of dissociative ionisation (of halomethanes, three hydrides and three carbonyls), ωB97M-V is off by a mean of 0.25 eV (2.1%), which passes the limit of 3% that was set beforehand, as do its trends. It had no case like this one, so this counts as unchecked.", "Vertical affinities and the other thresholds have no check of their own."], "check_of_the_search": "120 of these molecules, of up to 25 atoms, were drawn at random and calculated again from other starts, with twice the search. Of 63 main-group ones, 59 kept their ionisation energies and adiabatic affinity within 0.05 eV (about 0.5% of an ionisation energy), and in 1 a value changed by over 0.2 eV or only one search found the ion. Of 57 with a transition metal, 54 kept their ionisation energies and adiabatic affinity within 0.05 eV (about 0.5% of an ionisation energy), and in none a value changed by over 0.2 eV or only one search found the ion.", "check_in_a_second_code": "Psi4 1.11 repeated ωB97M-V's single points for 56 small molecules drawn at random, from its own first guess and with no search for the electronic state. Of 99 adiabatic ionisation energies and affinities, 88 agree within 0.02 eV (about 0.2% of an ionisation energy, or 1% of an affinity), and 9 differ by over 0.1 eV. In 8 of those Psi4's total energies are the higher, as they would be if it stopped in a higher state. The median difference is 0.3 meV. ", "ionisation": {"vertical_ionisation_energy": {"eV": {"ωB97M-V": 7.46, "PBE0-D3(BJ)": 7.03, "r²SCAN-D4": 6.75, "B2GP-PLYP-D3(BJ)": 7.4}, "agreement": "They agree on its sign, and span 0.71 eV (10% of ωB97M-V's).", "of_which_eV": {"spin–orbit": 0.0}}, "adiabatic_ionisation_energy": {"eV": {"ωB97M-V": 6.8, "PBE0-D3(BJ)": 6.61, "r²SCAN-D4": 6.47, "B2GP-PLYP-D3(BJ)": 6.75}, "agreement": "They agree on its sign, and span 0.33 eV (5% of ωB97M-V's).", "of_which_eV": {"zero-point": 0.03, "spin–orbit": 0.0}}, "the_ion's_relaxation_from_the_neutral's_structure_in_ωB97M-V_eV": -0.68, "the_orbital_that_is_emptied_in_ωB97M-V": {"percent_on": {"N 2p": 75, "H 1s": 18}, "rms_radius_Å": 2.1, "without_that_electron_it_is_a": "doublet"}}, "attachment": {"adiabatic_electron_affinity": {"eV": {"ωB97M-V": -0.43, "PBE0-D3(BJ)": -0.4, "r²SCAN-D4": -0.3, "B2GP-PLYP-D3(BJ)": -0.51}, "agreement": "They agree on its sign, and span 0.21 eV (49% of ωB97M-V's).", "of_which_eV": {"zero-point": 0.12, "spin–orbit": 0.0}}, "anion's_vertical_detachment_energy": {"eV": {"ωB97M-V": 0.36, "PBE0-D3(BJ)": 0.4, "r²SCAN-D4": 0.44, "B2GP-PLYP-D3(BJ)": 0.28}, "agreement": "They agree on its sign, and span 0.16 eV (44% of ωB97M-V's).", "of_which_eV": {"spin–orbit": 0.0}}, "the_extra_electron's_orbital_in_the_relaxed_anion_in_ωB97M-V": {"percent_on": {"Zr 4d": 64, "Zr 5s": 20, "N 2p": 4, "beyond the free atoms' filled and partly filled shells": 6}, "rms_radius_Å": 2.2, "without_that_electron_it_is_a": "singlet"}, "notes": ["At the neutral's structure, Zr(NHMe)(NMe2)3⁻ isn't bound in these calculations, so no vertical affinity is given.", "In ωB97M-V the anion lies above the neutral and a free electron, so it's at best metastable."]}, "breaking": {"a_threshold_is": "The least energy that an electron has to bring, for two parts at rest in their lowest forms. An ion can appear later than that, since no barrier or rate of breaking is calculated, and attachment happens only at the molecule's resonances, which aren't calculated either. A negative threshold means that the step gives out energy. To break a bond into neutrals or an ion pair, an electron usually has to excite the molecule first, which can take several eV more than the energy given. Only the breaks that are listed were calculated, and another, such as one within a ligand or the loss of H2 or HX, may need less.", "breaks": [{"parts": [{"species": "Zr(NMe2)3", "name": "tris(dimethylamido)zirconium", "spins": {"Zr(NMe2)3": "doublet", "Zr(NMe2)3⁺": "singlet", "Zr(NMe2)3⁻": "singlet"}, "in_ωB97M-V_eV": {"adiabatic ionisation energy": 5.17, "adiabatic electron affinity": 0.08}}, {"species": "NHMe", "name": "methylaminyl radical", "spins": {"NHMe": "doublet", "NHMe⁺": "singlet", "NHMe⁻": "singlet"}, "in_ωB97M-V_eV": {"adiabatic ionisation energy, to NHMe⁺ (rearranged)": 5.94, "adiabatic electron affinity": 0.39}, "notes": ["NHMe⁺ has 1 stretched or broken C–H bond (2.00 Å) and 1 new N–H contact at a bonding distance (1.02 Å).", "In the search's def2-SVP, the lowest form with the neutral's bonds is a triplet 3.9 eV higher, which may not be a minimum."]}], "thresholds": [{"bond dissociation energy at 0 K": "Zr(NHMe)(NMe2)3 → Zr(NMe2)3 + NHMe", "eV": {"ωB97M-V": 4.0, "PBE0-D3(BJ)": 3.84, "r²SCAN-D4": 3.72, "B2GP-PLYP-D3(BJ)": 4.04}, "agreement": "They agree on its sign, and span 0.32 eV (8% of ωB97M-V's).", "of_which_eV": {"zero-point": -0.11, "spin–orbit": 0.0}}, {"dissociative ionisation": "e⁻ + Zr(NHMe)(NMe2)3 → Zr(NMe2)3⁺ + NHMe + 2 e⁻", "eV": {"ωB97M-V": 9.17, "PBE0-D3(BJ)": 8.98, "r²SCAN-D4": 8.87, "B2GP-PLYP-D3(BJ)": 9.1}, "agreement": "They agree on its sign, and span 0.30 eV (3% of ωB97M-V's).", "of_which_eV": {"zero-point": -0.04, "spin–orbit": 0.0}, "dissociation_energy_of_Zr(NHMe)(NMe2)3⁺_into_these_in_ωB97M-V_eV": 2.36}, {"dissociative ionisation": "e⁻ + Zr(NHMe)(NMe2)3 → Zr(NMe2)3 + NHMe⁺ (rearranged) + 2 e⁻", "eV": {"ωB97M-V": 9.94, "PBE0-D3(BJ)": 9.93, "r²SCAN-D4": 9.91, "B2GP-PLYP-D3(BJ)": 9.99}, "agreement": "They agree on its sign, and span 0.08 eV (1% of ωB97M-V's).", "of_which_eV": {"zero-point": 0.04, "spin–orbit": 0.0}, "dissociation_energy_of_Zr(NHMe)(NMe2)3⁺_into_these_in_ωB97M-V_eV": 3.14}, {"dissociative attachment": "e⁻ + Zr(NHMe)(NMe2)3 → Zr(NMe2)3⁻ + NHMe", "eV": {"ωB97M-V": 3.92, "PBE0-D3(BJ)": 3.76, "r²SCAN-D4": 3.65, "B2GP-PLYP-D3(BJ)": 3.83}, "agreement": "They agree on its sign, and span 0.27 eV (7% of ωB97M-V's).", "of_which_eV": {"zero-point": -0.19, "spin–orbit": 0.0}, "dissociation_energy_of_Zr(NHMe)(NMe2)3⁻_into_these_in_ωB97M-V_eV": 3.49}, {"dissociative attachment": "e⁻ + Zr(NHMe)(NMe2)3 → Zr(NMe2)3 + NHMe⁻", "eV": {"ωB97M-V": 3.61, "PBE0-D3(BJ)": 3.57, "r²SCAN-D4": 3.47, "B2GP-PLYP-D3(BJ)": 3.68}, "agreement": "They agree on its sign, and span 0.21 eV (6% of ωB97M-V's).", "of_which_eV": {"zero-point": -0.16, "spin–orbit": 0.0}, "dissociation_energy_of_Zr(NHMe)(NMe2)3⁻_into_these_in_ωB97M-V_eV": 3.19}, {"ion pair": "e⁻ + Zr(NHMe)(NMe2)3 → Zr(NMe2)3⁺ + NHMe⁻ + e⁻", "eV": {"ωB97M-V": 8.78, "PBE0-D3(BJ)": 8.71, "r²SCAN-D4": 8.61, "B2GP-PLYP-D3(BJ)": 8.74}, "agreement": "They agree on its sign, and span 0.17 eV (2% of ωB97M-V's).", "of_which_eV": {"zero-point": -0.09, "spin–orbit": 0.0}}]}, {"parts": [{"species": "Zr(NHMe)(NMe2)2", "name": "bis(dimethylamido)(methylamido)zirconium", "spins": {"Zr(NHMe)(NMe2)2": "doublet", "Zr(NHMe)(NMe2)2⁺": "singlet", "Zr(NHMe)(NMe2)2⁻": "singlet"}, "in_ωB97M-V_eV": {"adiabatic ionisation energy": 5.23, "adiabatic electron affinity, to Zr(NHMe)(NMe2)2⁻ (rearranged)": 0.1}, "notes": ["Zr(NHMe)(NMe2)2⁻ has 1 new Zr–H contact at a bonding distance (2.36 Å).", "In the search's def2-SVP, the lowest form with the neutral's bonds is a singlet 0.1 eV higher, which may not be a minimum."]}, {"species": "NMe2", "name": "dimethylaminyl radical", "spins": {"NMe2": "doublet", "NMe2⁺": "singlet", "NMe2⁻": "singlet"}, "in_ωB97M-V_eV": {"adiabatic ionisation energy, to NMe2⁺ (rearranged)": 5.76, "adiabatic electron affinity": 0.47}, "notes": ["NMe2⁺ has 1 stretched or broken C–H bond (1.97 Å) and 1 new N–H contact at a bonding distance (1.02 Å).", "In the search's def2-SVP, the lowest form with the neutral's bonds is a triplet 3.2 eV higher, which may not be a minimum."]}], "thresholds": [{"bond dissociation energy at 0 K": "Zr(NHMe)(NMe2)3 → Zr(NHMe)(NMe2)2 + NMe2", "eV": {"ωB97M-V": 3.76, "PBE0-D3(BJ)": 3.59, "r²SCAN-D4": 3.47, "B2GP-PLYP-D3(BJ)": 3.84}, "agreement": "They agree on its sign, and span 0.37 eV (10% of ωB97M-V's).", "of_which_eV": {"zero-point": -0.1, "spin–orbit": 0.0}}, {"dissociative ionisation": "e⁻ + Zr(NHMe)(NMe2)3 → Zr(NHMe)(NMe2)2⁺ + NMe2 + 2 e⁻", "eV": {"ωB97M-V": 8.99, "PBE0-D3(BJ)": 8.82, "r²SCAN-D4": 8.7, "B2GP-PLYP-D3(BJ)": 8.99}, "agreement": "They agree on its sign, and span 0.29 eV (3% of ωB97M-V's).", "of_which_eV": {"zero-point": -0.03, "spin–orbit": 0.0}, "dissociation_energy_of_Zr(NHMe)(NMe2)3⁺_into_these_in_ωB97M-V_eV": 2.18}, {"dissociative ionisation": "e⁻ + Zr(NHMe)(NMe2)3 → Zr(NHMe)(NMe2)2 + NMe2⁺ (rearranged) + 2 e⁻", "eV": {"ωB97M-V": 9.51, "PBE0-D3(BJ)": 9.48, "r²SCAN-D4": 9.46, "B2GP-PLYP-D3(BJ)": 9.57}, "agreement": "They agree on its sign, and span 0.11 eV (1% of ωB97M-V's).", "of_which_eV": {"zero-point": 0.05, "spin–orbit": 0.0}, "dissociation_energy_of_Zr(NHMe)(NMe2)3⁺_into_these_in_ωB97M-V_eV": 2.71}, {"dissociative attachment": "e⁻ + Zr(NHMe)(NMe2)3 → Zr(NHMe)(NMe2)2⁻ (rearranged) + NMe2", "eV": {"ωB97M-V": 3.66, "PBE0-D3(BJ)": 3.55, "r²SCAN-D4": 3.44, "B2GP-PLYP-D3(BJ)": 3.67}, "agreement": "They agree on its sign, and span 0.23 eV (6% of ωB97M-V's).", "of_which_eV": {"zero-point": -0.19, "spin–orbit": 0.0}, "dissociation_energy_of_Zr(NHMe)(NMe2)3⁻_into_these_in_ωB97M-V_eV": 3.23}, {"dissociative attachment": "e⁻ + Zr(NHMe)(NMe2)3 → Zr(NHMe)(NMe2)2 + NMe2⁻", "eV": {"ωB97M-V": 3.29, "PBE0-D3(BJ)": 3.2, "r²SCAN-D4": 3.07, "B2GP-PLYP-D3(BJ)": 3.37}, "agreement": "They agree on its sign, and span 0.30 eV (9% of ωB97M-V's).", "of_which_eV": {"zero-point": -0.18, "spin–orbit": 0.0}, "dissociation_energy_of_Zr(NHMe)(NMe2)3⁻_into_these_in_ωB97M-V_eV": 2.86}, {"ion pair": "e⁻ + Zr(NHMe)(NMe2)3 → Zr(NHMe)(NMe2)2⁺ + NMe2⁻ + e⁻", "eV": {"ωB97M-V": 8.52, "PBE0-D3(BJ)": 8.42, "r²SCAN-D4": 8.3, "B2GP-PLYP-D3(BJ)": 8.53}, "agreement": "They agree on its sign, and span 0.23 eV (3% of ωB97M-V's).", "of_which_eV": {"zero-point": -0.11, "spin–orbit": 0.0}}]}], "notes": ["In ωB97M-V the lowest dissociative ionisation here is e⁻ + Zr(NHMe)(NMe2)3 → Zr(NHMe)(NMe2)2⁺ + NMe2 + 2 e⁻, at 8.99 eV. It's the lowest in the other methods too.", "In ωB97M-V the lowest dissociative attachment here is e⁻ + Zr(NHMe)(NMe2)3 → Zr(NHMe)(NMe2)2 + NMe2⁻, at 3.29 eV. It's the lowest in the other methods too."]}, "structures": [{"species": "Zr(NHMe)(NMe2)3", "spin": "singlet", "in_ωB97X-D3(BJ)": {"parts": [{"part": "Zr", "count": 1, "Hirshfeld_charge_e": 0.68}, {"part": "NHMe", "count": 1, "distances_Å": {"Zr–N": 2.055}, "Hirshfeld_charge_e": -0.19}, {"part": "NMe2", "count": 1, "distances_Å": {"Zr–N": 2.057}, "Hirshfeld_charge_e": -0.18}, {"part": "NMe2", "count": 2, "distances_Å": {"Zr–N": 2.039}, "Hirshfeld_charge_e": -0.15}], "angles_degrees": {"N–Zr–N": [108, 110, 111]}, "zero_point_energy_eV": 8.128, "atoms_Å": "Zr 0.000 0.000 0.000; C 2.024 -2.323 -0.629; N 1.808 -0.964 -0.153; H 1.069 -2.754 -0.975; H 2.409 -2.999 0.157; H 2.724 -2.369 -1.484; H 2.670 -0.551 0.183; C -1.896 -2.195 -0.786; N -1.499 -1.367 0.335; C -2.280 -1.620 1.525; H -1.746 -3.276 -0.585; H -1.304 -1.943 -1.684; H -2.963 -2.053 -1.053; H -3.361 -1.433 1.360; H -2.180 -2.668 1.874; H -1.955 -0.963 2.348; C 0.396 0.801 2.790; N 0.078 1.381 1.499; C -0.125 2.811 1.538; H 1.322 1.227 3.224; H -0.418 0.943 3.528; H 0.560 -0.290 2.695; H -0.365 3.187 0.531; H 0.778 3.347 1.891; H -0.958 3.091 2.214; C 0.374 1.084 -2.999; N -0.378 0.939 -1.774; C -1.712 1.505 -1.847; H -0.133 0.596 -3.857; H 0.519 2.149 -3.271; H 1.368 0.624 -2.888; H -1.693 2.597 -2.034; H -2.325 1.038 -2.644; H -2.252 1.349 -0.893"}}, {"species": "Zr(NHMe)(NMe2)3⁺", "spin": "doublet", "⟨S²⟩_in_ωB97M-V": 0.76, "starts_relaxed": {"by the learned potential": 36, "by DFT": 3}, "in_ωB97X-D3(BJ)": {"parts": [{"part": "Zr", "count": 1, "Hirshfeld_charge_e": 0.71, "Hirshfeld_spin": -0.01}, {"part": "NHMe", "count": 1, "distances_Å": {"Zr–N": 2.013}, "Hirshfeld_charge_e": -0.07, "Hirshfeld_spin": 0.01}, {"part": "NMe2", "count": 1, "distances_Å": {"Zr–N": 2.272}, "Hirshfeld_charge_e": 0.39, "Hirshfeld_spin": 0.93}, {"part": "NMe2", "count": 1, "distances_Å": {"Zr–N": 2.003}, "Hirshfeld_charge_e": -0.01, "Hirshfeld_spin": 0.06}, {"part": "NMe2", "count": 1, "distances_Å": {"Zr–N": 1.998}, "Hirshfeld_charge_e": -0.02, "Hirshfeld_spin": 0.01}], "angles_degrees": {"N–Zr–N": [100, 103, 104, 115, 116]}, "zero_point_energy_eV": 8.156, "atoms_Å": "Zr 0.000 0.000 0.000; C 2.107 -2.036 0.567; N 1.421 -1.329 -0.515; H 1.664 -1.755 1.541; H 3.179 -1.789 0.623; H 2.009 -3.132 0.476; H 1.792 -1.580 -1.422; C -3.159 -0.839 0.334; N -1.802 -1.296 0.484; C -1.661 -2.624 1.022; H -3.780 -1.608 -0.159; H -3.193 0.096 -0.241; H -3.595 -0.667 1.337; H -2.276 -2.743 1.932; H -2.031 -3.356 0.279; H -0.610 -2.851 1.245; C 1.222 0.918 2.838; N 0.247 0.923 1.761; C -0.845 1.867 1.970; H 1.663 1.921 2.975; H 0.760 0.617 3.795; H 2.041 0.220 2.613; H -1.568 1.822 1.131; H -0.488 2.910 2.032; H -1.409 1.637 2.892; C -0.655 0.352 -2.720; N -0.669 1.146 -1.494; C -1.112 2.514 -1.696; H -1.662 0.277 -3.169; H 0.034 0.766 -3.476; H -0.322 -0.686 -2.511; H -0.470 3.033 -2.429; H -2.150 2.549 -2.074; H -1.067 3.078 -0.753"}}, {"species": "Zr(NHMe)(NMe2)3⁻", "spin": "doublet", "⟨S²⟩_in_ωB97M-V": 0.75, "starts_relaxed": {"by the learned potential": 36, "by DFT": 3}, "in_ωB97X-D3(BJ)": {"parts": [{"part": "Zr", "count": 1, "Hirshfeld_charge_e": 0.49, "Hirshfeld_spin": 0.75}, {"part": "NHMe", "count": 1, "distances_Å": {"Zr–N": 2.114}, "Hirshfeld_charge_e": -0.32, "Hirshfeld_spin": 0.04}, {"part": "NMe2", "count": 1, "distances_Å": {"Zr–N": 2.129}, "Hirshfeld_charge_e": -0.36, "Hirshfeld_spin": 0.05}, {"part": "NMe2", "count": 1, "distances_Å": {"Zr–N": 2.131}, "Hirshfeld_charge_e": -0.4, "Hirshfeld_spin": 0.1}, {"part": "NMe2", "count": 1, "distances_Å": {"Zr–N": 2.141}, "Hirshfeld_charge_e": -0.41, "Hirshfeld_spin": 0.07}], "angles_degrees": {"N–Zr–N": [96, 97, 98, 128, 150]}, "zero_point_energy_eV": 8.011, "atoms_Å": "Zr 0.000 0.000 0.000; C 1.616 2.061 -1.897; N 0.914 1.787 -0.663; H 1.106 2.802 -2.552; H 2.654 2.432 -1.745; H 1.704 1.129 -2.483; H 0.836 2.617 -0.087; C -2.800 -1.511 -0.263; N -1.590 -1.081 -0.914; C -1.580 -1.435 -2.309; H -2.939 -2.617 -0.300; H -2.790 -1.211 0.797; H -3.714 -1.069 -0.728; H -0.642 -1.100 -2.785; H -2.426 -0.976 -2.876; H -1.655 -2.536 -2.474; C -2.227 1.758 0.956; N -1.198 0.910 1.510; C -1.263 0.870 2.942; H -2.173 1.766 -0.148; H -2.141 2.819 1.291; H -3.256 1.422 1.225; H -2.237 0.474 3.318; H -0.465 0.221 3.338; H -1.139 1.877 3.409; C 1.403 -2.760 -0.741; N 1.575 -1.342 -0.548; C 2.974 -1.002 -0.469; H 1.879 -3.116 -1.685; H 1.853 -3.364 0.083; H 0.332 -3.016 -0.791; H 3.523 -1.272 -1.403; H 3.498 -1.526 0.365; H 3.101 0.080 -0.311"}}], "run_times": ["ωB97X-D3(BJ) relaxations of a neutral species, with its vibrations, and its single points in four functionals and with spin–orbit coupling, and its ions at that structure, its Hartree–Fock orbitals and its dipole in small fields, in PySCF, 3 runs (25 to 34 atoms): 2,494 to 3,658 s each on 16 vCPUs (AMD EPYC).", "search over the ions' shapes, conformers and spins, with the learned potential OrbMol-v2, 5 runs (6 to 34 atoms): 38 to 290 s each on 4 vCPUs (AMD EPYC).", "ωB97X-D3(BJ) relaxations of a cation, with its vibrations, and its single points in four functionals and with spin–orbit coupling, in PySCF, 3 runs (25 to 34 atoms): 852 to 3,672 s each on 16 vCPUs (AMD EPYC).", "ωB97X-D3(BJ) relaxations of an anion, with its vibrations, and its single points in four functionals and with spin–orbit coupling, in PySCF, 3 runs (25 to 34 atoms): 2,482 to 6,135 s each on 16 vCPUs (AMD EPYC).", "ωB97X-D3(BJ) relaxations of a neutral species, with its vibrations, and its single points in four functionals and with spin–orbit coupling, and its ions at that structure, its Hartree–Fock orbitals and its dipole in small fields, in PySCF, 2 runs (6 to 9 atoms): 126 to 333 s each on 4 vCPUs (AMD EPYC).", "ωB97X-D3(BJ) relaxations of a cation, with its vibrations, and its single points in four functionals and with spin–orbit coupling, in PySCF, 2 runs (6 to 9 atoms): 101 to 185 s each on 4 vCPUs (AMD EPYC, Intel Xeon).", "ωB97X-D3(BJ) relaxations of an anion, with its vibrations, and its single points in four functionals and with spin–orbit coupling, in PySCF, 2 runs (6 to 9 atoms): 78 to 236 s each on 4 vCPUs (AMD EPYC).", "search over shapes, conformers and spins, with the learned potential OrbMol-v2 (25 atoms): 112 s on 4 vCPUs (AMD EPYC)."]}